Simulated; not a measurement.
{"formula": "Ra2CuScO4", "space_group": "P4/mmm", "property": "refractive index and optical absorption", "method": {"name": "r²SCAN by independent particles, moved to HSE06's gap, without excitons, local fields, phonons or spin–orbit coupling", "program": "dft", "known_error": "In our tests on 54 crystals with direct gaps over 1.2 eV, it missed the refractive index measured below the gap by 3% on average, while Abbe numbers were about a quarter too high, and absorption near the edge was often only half the measured."}, "notes": ["The onsets share the error of HSE06's gap. In our tests on 80 compounds of Cu or Ag, HSE06 missed the measured gap by 0.35 eV on average, and was usually too narrow.", "The remaining notes are on the crystal's structure and ground state.", "Nearly all the compounds of Ra from which the hull is built are copies of like elements' compounds, so a missing competing phase is likelier than usual.", "r²SCAN puts Cu's and Ag's filled d levels too high, so such a compound's gap is typically 0.8 to 1.5 eV too narrow, and can close."], "values": {"refractive_index_at_long_wavelengths": 2.06, "electronic_permittivity": 4.23, "refractive_index_at_589_nm": 2.12, "refractive_index_at_589_nm_by_polarisation": {"across c": 2.11, "along c": 2.15}, "birefringence_at_long_wavelengths": 0.036, "birefringence_at_589_nm": 0.044, "abbe_number": 22, "onset_of_direct_absorption_at_1_per_μm_eV": 3.79, "onset_above_band_gap_eV": 0.14, "onset_of_direct_absorption_at_10_per_μm_eV": 4.72, "direct_absorption_at_589_nm_per_μm": 0, "efficiency_of_an_ideal_solar_cell_0.5_μm_thick_by_direct_absorption_percent": 0.3}, "structure": {"cell": {"a": 4.202, "c": 7.979}, "sites": [["Ra", "2g", 0, 0, 0.2608], ["Cu", "1c", 0.5, 0.5, 0], ["Sc", "1d", 0.5, 0.5, 0.5], ["O", "2e", 0, 0.5, 0.5], ["O", "2h", 0.5, 0.5, 0.2245]], "relaxed_in": "r²SCAN", "starting_structure": "a calculated one, made by putting other elements into a structure from the Materials Project or the Crystallography Open Database, with its cell estimated from like compounds, by learned potentials and a fit to DFT's volumes"}, "ground_state": {"method": "r²SCAN", "program": "dft", "energy_above_hull_meV_per_atom": 0, "magnetic_order": "none"}, "notes_on_the_results": {"notes": ["Every transition is moved up by 1.08 eV, which makes the least direct gap 3.76 eV, as in HSE06. The band gap in HSE06 is 3.65 eV, and without phonons nothing is absorbed between the two.", "The transition across r²SCAN's least direct gap, at M, is weak: its Kane energy 2|p|²/m is 0.32 eV, as a mean over polarisations (0.00 across c and 0.97 along c). Several states lie at each end, and the Kane energy is summed over those at one end. The first transition at that point whose mean Kane energy is 1 eV or more lies 0.94 eV higher.", "Some polarisation reaches 1 per μm at 3.76 eV, and at 4.06 eV all of them do, a spread of 0.30 eV. By axis, it is first reached at 4.06 eV across c and 3.76 eV along c.", "Up to 11 eV, the mean ε₂, smoothed by 0.1 eV, has peaks of 0.87 at 4.1 eV, 5.8 at 5.0 eV, 4.3 at 7.8 eV and 4.1 at 9.3 eV.", "Spin–orbit coupling, which is left out, narrows the band gap by 0.12 eV, but hardly changes the least direct one."]}, "run_times": {"this_property": ["HSE06 single point with band energies (8 atoms, 64 k-points, bands at 2 k-points): 8 s on 16 vCPUs (AMD EPYC).", "r²SCAN single point with independent-particle optics, 2 runs (8 atoms, 128 k-points): 16 s (1 k-point for the optics, 30 empty bands) and 1.8 min (44 empty bands, k·p interpolation between the k-points) on 4 vCPUs (Intel Xeon).", "Together these used 10 vCPU-minutes."]}}